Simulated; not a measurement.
{"series": "The ions of Ti(MeCp)X3, in the gas", "what_changes": "the ligand X", "about": "These values are gathered from the members' own records, and the series may have further members that aren't given here. A pair of members is compared in the methods that have both. The methods disagree on it if two put it in opposite orders, each by more than any stated margin, and it's otherwise too close to tell if one is within that margin. Signs are counted likewise. A percentage is null where the mean size is within the margin. Agreement between methods doesn't show that they're right.", "quantities": [{"quantity": "the vertical ionisation energy, in eV", "methods_and_checks": ["Single points in PySCF, in a triple-zeta basis with diffuse functions (quadruple zeta for CCSD(T)), on ωB97X-D3(BJ) structures, with a shared spin–orbit shift and, unless the value is vertical, zero-point energy. A member may never have been made. The check that follows covers only the members that are marked as within it. On 24 measured vertical ionisation energies of transition metals' compounds (d⁰ and d¹⁰ halides and oxides, metallocenes and two carbonyls), ωB97M-V is off by a mean of 0.22 eV (2.3%), which passes the limit of 5% that was set beforehand, as do its trends."], "members": [{"member": "Ti(MeCp)H3 (X = H)", "ωB97M-V": 9.33, "PBE0-D3(BJ)": 9.26, "r²SCAN-D4": 9.18, "B2GP-PLYP-D3(BJ)": 9.43, "CCSD(T)": 9.47}, {"member": "Ti(MeCp)F3 (X = F)", "ωB97M-V": 9.57, "PBE0-D3(BJ)": 9.5, "r²SCAN-D4": 9.34, "B2GP-PLYP-D3(BJ)": 9.62}, {"member": "Ti(MeCp)Cl3 (X = Cl)", "ωB97M-V": 9.45, "PBE0-D3(BJ)": 9.24, "r²SCAN-D4": 9.05, "B2GP-PLYP-D3(BJ)": 9.41}, {"member": "Ti(MeCp)Br3 (X = Br)", "ωB97M-V": 9.25, "PBE0-D3(BJ)": 8.93, "r²SCAN-D4": 8.74, "B2GP-PLYP-D3(BJ)": 9.06}, {"member": "Ti(MeCp)I3 (X = I)", "ωB97M-V": 8.51, "PBE0-D3(BJ)": 8.21, "r²SCAN-D4": 8.06, "B2GP-PLYP-D3(BJ)": 8.31}], "agreement": {"margin": 0.05, "all methods": {"on_each_member's_sign": {"agree": 5, "disagree": 0}, "on_each_pair's_order": {"agree": 9, "disagree": 1}}, "PBE0-D3(BJ) against ωB97M-V": {"on_each_member's_sign": {"agree": 5, "disagree": 0}, "on_each_pair's_order": {"agree": 9, "disagree": 0, "too_close_to_tell": 1}, "mean_difference": -0.194, "mean_absolute_difference_as_percent_of_the_mean_size": 2.1, "mean_absolute_difference_in_changes_between_members_as_percent_of_their_mean_size": 31.5}, "r²SCAN-D4 against ωB97M-V": {"on_each_member's_sign": {"agree": 5, "disagree": 0}, "on_each_pair's_order": {"agree": 9, "disagree": 1}, "mean_difference": -0.348, "mean_absolute_difference_as_percent_of_the_mean_size": 3.8, "mean_absolute_difference_in_changes_between_members_as_percent_of_their_mean_size": 40.5}, "B2GP-PLYP-D3(BJ) against ωB97M-V": {"on_each_member's_sign": {"agree": 5, "disagree": 0}, "on_each_pair's_order": {"agree": 9, "disagree": 0, "too_close_to_tell": 1}, "mean_difference": -0.056, "mean_absolute_difference_as_percent_of_the_mean_size": 1.3, "mean_absolute_difference_in_changes_between_members_as_percent_of_their_mean_size": 36.2}}}, {"quantity": "the adiabatic ionisation energy, in eV", "methods_and_checks": ["Single points in PySCF, in a triple-zeta basis with diffuse functions (quadruple zeta for CCSD(T)), on ωB97X-D3(BJ) structures, with a shared spin–orbit shift and, unless the value is vertical, zero-point energy. A member may never have been made. Each ion has the lowest form that any start reached. Other isomers weren't searched for, and may lie lower. The check that follows covers only the members that are marked as within it. On 23 measured adiabatic ionisation energies of transition metals' compounds (small oxides, carbonyls, Cp compounds and three monofluorides), ωB97M-V is off by a mean of 0.22 eV (2.9%), which passes the limit of 5% that was set beforehand, as do its trends."], "members": [{"member": "Ti(MeCp)H3 (X = H)", "note": "Ti(MeCp)H3⁺ has 1 new C–H contact at a bonding distance (1.13 Å). So this value isn't comparable with an intact ion's.", "ωB97M-V": 7.59, "PBE0-D3(BJ)": 7.53, "r²SCAN-D4": 7.65, "B2GP-PLYP-D3(BJ)": 7.85, "CCSD(T)": 7.89}, {"member": "Ti(MeCp)F3 (X = F)", "ωB97M-V": 9.01, "PBE0-D3(BJ)": 8.94, "r²SCAN-D4": 8.81, "B2GP-PLYP-D3(BJ)": 9.09}, {"member": "Ti(MeCp)Cl3 (X = Cl)", "ωB97M-V": 8.99, "PBE0-D3(BJ)": 8.85, "r²SCAN-D4": 8.69, "B2GP-PLYP-D3(BJ)": 8.99}, {"member": "Ti(MeCp)Br3 (X = Br)", "ωB97M-V": 8.89, "PBE0-D3(BJ)": 8.68, "r²SCAN-D4": 8.51, "B2GP-PLYP-D3(BJ)": 8.79}, {"member": "Ti(MeCp)I3 (X = I)", "note": "Ti(MeCp)I3⁺ has 1 new I–I contact at a bonding distance (3.15 Å). So this value isn't comparable with an intact ion's.", "ωB97M-V": 8.31, "PBE0-D3(BJ)": 8.19, "r²SCAN-D4": 8.22, "B2GP-PLYP-D3(BJ)": 8.27}], "agreement": {"margin": 0.05, "all methods": {"on_each_member's_sign": {"agree": 5, "disagree": 0}, "on_each_pair's_order": {"agree": 9, "disagree": 0, "too_close_to_tell": 1}}, "PBE0-D3(BJ) against ωB97M-V": {"on_each_member's_sign": {"agree": 5, "disagree": 0}, "on_each_pair's_order": {"agree": 9, "disagree": 0, "too_close_to_tell": 1}, "mean_difference": -0.12, "mean_absolute_difference_as_percent_of_the_mean_size": 1.4, "mean_absolute_difference_in_changes_between_members_as_percent_of_their_mean_size": 10.5}, "r²SCAN-D4 against ωB97M-V": {"on_each_member's_sign": {"agree": 5, "disagree": 0}, "on_each_pair's_order": {"agree": 9, "disagree": 0, "too_close_to_tell": 1}, "mean_difference": -0.182, "mean_absolute_difference_as_percent_of_the_mean_size": 2.4, "mean_absolute_difference_in_changes_between_members_as_percent_of_their_mean_size": 31.0}, "B2GP-PLYP-D3(BJ) against ωB97M-V": {"on_each_member's_sign": {"agree": 5, "disagree": 0}, "on_each_pair's_order": {"agree": 9, "disagree": 0, "too_close_to_tell": 1}, "mean_difference": 0.04, "mean_absolute_difference_as_percent_of_the_mean_size": 1.1, "mean_absolute_difference_in_changes_between_members_as_percent_of_their_mean_size": 23.9}}}, {"quantity": "the adiabatic electron affinity, in eV", "methods_and_checks": ["Single points in PySCF, in a triple-zeta basis with diffuse functions (quadruple zeta for CCSD(T)), on ωB97X-D3(BJ) structures, with a shared spin–orbit shift and, unless the value is vertical, zero-point energy. A member may never have been made. Each ion has the lowest form that any start reached. Other isomers weren't searched for, and may lie lower. The check that follows covers only the members that are marked as within it. On 36 measured adiabatic electron affinities of transition metals' compounds (mostly oxides and carbonyls, with only two halides), ωB97M-V is off by a mean of 0.20 eV (9.8%), which passes the limit of 12% that was set beforehand, as do its trends."], "members": [{"member": "Ti(MeCp)H3 (X = H)", "ωB97M-V": 1.21, "PBE0-D3(BJ)": 1.1, "r²SCAN-D4": 1.02, "B2GP-PLYP-D3(BJ)": 0.92, "CCSD(T)": 1.02}, {"member": "Ti(MeCp)F3 (X = F)", "ωB97M-V": 1.32, "PBE0-D3(BJ)": 1.12, "r²SCAN-D4": 0.81, "B2GP-PLYP-D3(BJ)": 1.07}, {"member": "Ti(MeCp)Cl3 (X = Cl)", "ωB97M-V": 2.35, "PBE0-D3(BJ)": 2.09, "r²SCAN-D4": 1.83, "B2GP-PLYP-D3(BJ)": 1.82}, {"member": "Ti(MeCp)Br3 (X = Br)", "ωB97M-V": 2.58, "PBE0-D3(BJ)": 2.29, "r²SCAN-D4": 2.03, "B2GP-PLYP-D3(BJ)": 1.93}, {"member": "Ti(MeCp)I3 (X = I)", "note": "ωB97M-V lies 0.33 eV outside the other functionals' range for this value, so the main value is unsure. In smaller compounds of transition metals where it did so, CCSD(T) usually lay towards the others.", "ωB97M-V": 2.89, "PBE0-D3(BJ)": 2.56, "r²SCAN-D4": 2.32, "B2GP-PLYP-D3(BJ)": 2.06}], "agreement": {"margin": 0.05, "all methods": {"on_each_member's_sign": {"agree": 5, "disagree": 0}, "on_each_pair's_order": {"agree": 9, "disagree": 1}}, "PBE0-D3(BJ) against ωB97M-V": {"on_each_member's_sign": {"agree": 5, "disagree": 0}, "on_each_pair's_order": {"agree": 9, "disagree": 0, "too_close_to_tell": 1}, "mean_difference": -0.238, "mean_absolute_difference_as_percent_of_the_mean_size": 11.5, "mean_absolute_difference_in_changes_between_members_as_percent_of_their_mean_size": 11.5}, "r²SCAN-D4 against ωB97M-V": {"on_each_member's_sign": {"agree": 5, "disagree": 0}, "on_each_pair's_order": {"agree": 9, "disagree": 1}, "mean_difference": -0.468, "mean_absolute_difference_as_percent_of_the_mean_size": 22.6, "mean_absolute_difference_in_changes_between_members_as_percent_of_their_mean_size": 17.3}, "B2GP-PLYP-D3(BJ) against ωB97M-V": {"on_each_member's_sign": {"agree": 5, "disagree": 0}, "on_each_pair's_order": {"agree": 10, "disagree": 0}, "mean_difference": -0.51, "mean_absolute_difference_as_percent_of_the_mean_size": 24.6, "mean_absolute_difference_in_changes_between_members_as_percent_of_their_mean_size": 32.9}}}, {"quantity": "the peak of the total cross section for ionisation by electrons, in Å²", "methods_and_checks": ["The binary-encounter-Bethe (BEB) model, on PySCF's Hartree–Fock orbitals with its threshold moved to DFT's ionisation energy, or on G₀W₀'s levels from ωB97X-D3(BJ). Both have core potentials beyond Ne. On 1 measured peak cross section of a transition metal's compound, BEB on Hartree–Fock's levels is off by 0.30 Å² (2.0%), but that is too few to judge."], "members": [{"member": "Ti(MeCp)H3 (X = H)", "BEB on Hartree–Fock's levels": 17.5, "BEB on G₀W₀'s levels": 19.8}, {"member": "Ti(MeCp)F3 (X = F)", "BEB on Hartree–Fock's levels": 17.1, "BEB on G₀W₀'s levels": 20.3}, {"member": "Ti(MeCp)Cl3 (X = Cl)", "BEB on Hartree–Fock's levels": 24.3, "BEB on G₀W₀'s levels": 28.2}, {"member": "Ti(MeCp)Br3 (X = Br)", "BEB on Hartree–Fock's levels": 27.1, "BEB on G₀W₀'s levels": 31.0}, {"member": "Ti(MeCp)I3 (X = I)", "BEB on Hartree–Fock's levels": 31.2, "BEB on G₀W₀'s levels": 35.1}], "agreement": {"BEB on G₀W₀'s levels against BEB on Hartree–Fock's levels": {"on_each_member's_sign": {"agree": 5, "disagree": 0}, "on_each_pair's_order": {"agree": 9, "disagree": 1}, "mean_difference": 3.44, "mean_absolute_difference_as_percent_of_the_mean_size": 14.7, "mean_absolute_difference_in_changes_between_members_as_percent_of_their_mean_size": 10.3}}}, {"quantity": "the mean static electronic polarisability, in Å³", "methods_and_checks": ["ωB97M-V without its VV10 term, in PySCF, with all electrons in x2c-TZVPPall and diffuse functions. The polarisability is the electronic part alone, from the dipole in small static fields. The check that follows covers only the members that are marked as within it. On 16 measured polarisabilities (of hydrides, halides, three metallocenes and OsO4), ωB97M-V is off by a mean of 0.31 Å³ (3.6%), which passes the limit of 6% that was set beforehand, as do its trends."], "members": [{"member": "Ti(MeCp)H3 (X = H)", "ωB97M-V": 15.8}, {"member": "Ti(MeCp)F3 (X = F)", "ωB97M-V": 14.3}, {"member": "Ti(MeCp)Cl3 (X = Cl)", "ωB97M-V": 21.1}, {"member": "Ti(MeCp)Br3 (X = Br)", "ωB97M-V": 24.6}, {"member": "Ti(MeCp)I3 (X = I)", "ωB97M-V": 31.0}]}]}